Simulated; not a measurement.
{"step": "Cu(P(CH3)3)(acac)* → Cu(acac)* + P(CH3)3*", "covered_by": "acac*, 3 in the cell, or 1.6 a nm²", "abbreviations": {"acac": "acetylacetonate, C5H7O2"}, "face": "θ-CuAl₂(001)", "about": "Part of a network of reactions for the thermal atomic layer deposition of CuAl2 on itself. The slab was cut from the crystal at rev-vdW-DF2's lattice (a = 6.044, c = 4.870 Å), and is 7.1 Å thick, with its lowest 55% of atoms held and Al outermost. In rev-vdW-DF2 it had the lowest surface energy of 29 endings of 9 low-index faces that aren't polar, each in its smallest cell, at chemical potentials midway between those of the film's equilibria with its two neighbouring solids. In rev-vdW-DF2's tests of this slab with Cl, CO and an adatom, a finer k-mesh than the energies' moved an energy of adsorption by up to 0.07 eV (5.8%), a wider cell (where the site was the same) by 0.02 eV (1.8%), and more held layers by 0.10 eV (8.0%), where the percentages are of those energies' mean size. The film is taken to be this form of the crystal, though it may grow in another, or be amorphous.", "method": "Plane-wave PAW DFT in our DFT code. rev-vdW-DF2 made the structures and vibrations, from starts that learned potentials proposed, and r²SCAN+rVV10, optB88-vdW and RPBE are single points on those structures. optB88-vdW is close kin to rev-vdW-DF2, so their agreement shows little. RPBE has no dispersion, so it binds large fragments too weakly, to the slab and to each other. A star marks what is adsorbed. Energies are electronic, with no zero-point energy unless they say so. PET-MAD ran with D3 dispersion. The slab is Al80Cu30, with its lowest 60 atoms held, in a cell of 1.83 nm² by 27.5 Å, with a dipole correction. Its k-mesh is 2×2 shifted for structures and 3×3 for energies, which are extrapolated from a Gaussian smearing of 0.2 eV. Each energy had a search for lower electronic states. rev-vdW-DF2's also tested for a magnet, and the other methods have spin only where it found one. In a bond or a structure the slab's atoms are marked (s) and the layer's (l), and z is from the slab's highest atom under the layer alone. Atoms count as bonded within 1.22 times the sum of their covalent radii plus 0.1 Å, and hollows of different stacking aren't told apart. Wavenumbers are with the slab held still, so by the reduced mass the stretch of a bond to one of its atoms is too low, by up to about half where that atom is much the lighter. The layer is held still too, so the stretch of a heavy atom's bond to one of its light atoms can be several times too low. The layer's copies are spectators, and whatever the equation names is added to them. Every structure has that same count, which stay whole on the slab but are arranged anew, and its energy is taken against the layer alone, as its own search arranged it, which needn't be the lowest way. What is added can squeeze the spectators into the rest of a small cell, which can cost more than on a wide face at this coverage. Only a metal atom that is added, bare or in a complex, may bond to spectators, and not if one of its ligands is their like. Any other bond to one counts as another species, and so as another step. Whether such a layer would form, or last at a process's temperature, isn't tested here. Each reactant and product is at its lowest found, in a cell of its own with the whole layer. But Cu(P(CH3)3)(acac)* was sought by landing the free molecule, so a lower form may lie behind a barrier. A path may pass through such a form, and the values still count from the given one.", "the_layer_alone_in_rev-vdW-DF2": {"copies_by_their_bonds": {"C to 1 Al; O to 2 Al (×2)": 2, "C to 1 Al; O to 1 Al; O to 2 Al": 1}, "it_rebuilds_the_face": "It moves atoms of the slab by up to about 0.9 Å."}, "search": "The learned potential PET-MAD began 18 scans and 40 guesses with the bonds half made, tried tops in 64 further arrangements of the spectators, and refined the lowest. A further search put DFT's top on the clean face among the spectators. DFT tried only the lowest few paths, and a lower one may exist. Moves between sites, of the spectators too, are taken to be faster than the step.", "known_errors": ["Against 15 barriers of small molecules on Ru, Rh, Ir and NiAl, derived from measurements (three are those of functionals that match molecular beams, one of them RPBE), the mean absolute error was 0.41 eV (46% of the mean size) in rev-vdW-DF2, 0.50 (55%) in r²SCAN+rVV10, 0.35 (39%) in optB88-vdW and 0.16 (18%) in RPBE. On average rev-vdW-DF2 put the 7 from the gas 0.56 eV (77%) too low, the 5 splittings on the surface 0.29 eV (31%) too low and the 3 recombinations 0.28 eV (22%) too high. In rev-vdW-DF2, 29 differences between them of over 0.2 eV (0.87 on average) were 58% off, and 86% had the right sign. So rev-vdW-DF2 missed our pass mark (0.2 eV and 25%, with differences under 50% off and 85% right in sign). RPBE met it. Trends between faces are barely tested. No measured case had a halogen, a precursor or a large ligand, or was on Mo or a silicide.", "In all 26 whole reactions that were checked against tabulated enthalpies (of metal halides, carbonyls and RuO₄), all four methods put the way from the gaseous precursor to the film too far uphill, by a mean 1.6 to 1.9 eV a molecule (47% to 57% of the mean size). Their spread doesn't show this error, and how it's shared among the steps is unknown.", "That check is of clean faces. Among spectators only two values were checked, water's binding among O on Ru and CO's barrier to burning among O on Rh (with 0.44 of a layer, against the measured 0.5), and the mean absolute error was 0.18 eV (20% of the mean size) in rev-vdW-DF2, 0.33 (37%) in r²SCAN+rVV10, 0.18 (21%) in optB88-vdW and 0.27 (30%) in RPBE. These are too few for a pass.", "A lower arrangement may exist. A fragment that is no step's reactant has seldom had such a start.", "Of 161 random states and tops on covered faces, a search twice as long from another seed found one lower by over 0.1 eV for 29 (18%), by 1.12 eV at most, and only a higher one for 25. It found one for 1 of the 2 that had none.", "In 14 random cases with no spin in the narrower cells, VASP's r²SCAN+rVV10 gave the saddles' heights over their two ends within 0.008 eV of this program's on average (1.0% of their mean size), and 0.04 eV at worst."], "outcome": "The top is a saddle that was converged on DFT's forces, with a negative curvature along its mode. DFT relaxations from its two sides gave the structures before and after it. Those could stop at 0.05 eV/Å, so either may be a shelf and no true minimum.", "top_above_the_reactants_eV": {"covered": {"rev-vdW-DF2": 0.73, "r²SCAN+rVV10": 0.83, "optB88-vdW": 0.67, "RPBE": 0.96, "range": "0.29 eV, 36% of their mean size (0.16 eV without RPBE)"}, "clean": {"rev-vdW-DF2": 0.67, "r²SCAN+rVV10": 0.85, "optB88-vdW": 0.61, "RPBE": 0.79}}, "top_above_the_free_molecule_eV": {"covered": {"rev-vdW-DF2": -2.97, "r²SCAN+rVV10": -3.15, "optB88-vdW": -3.45, "RPBE": -0.02, "range": "3.43 eV, 143% of their mean size (0.48 eV without RPBE)", "signs": "too near zero to tell"}, "clean": {"rev-vdW-DF2": -3.05, "r²SCAN+rVV10": -3.12, "optB88-vdW": -3.38, "RPBE": -0.97}}, "rise_of_the_top_from_the_clean_face_eV": {"rev-vdW-DF2": 0.08, "r²SCAN+rVV10": -0.03, "optB88-vdW": -0.08, "RPBE": 0.95, "range": "1.03 eV, 361% of their mean size (0.16 eV without RPBE)", "signs": "differ"}, "rates": {"about": "By transition-state theory, at kT/h over the highest in free energy of the top and the two sides, with no tunnelling, diffusion or count of equivalent paths. Where two fragments meet, a constant is per site, and is to be multiplied by both coverages. The adsorbate's atoms vibrate harmonically on a rigid slab, with imaginary modes and those under 50 cm⁻¹ raised to that, which understates the entropy of what is loosely bound. They leave out the layer's own vibrations and the entropy of its arrangements. The products apart have no energy here, so no rise to them is counted.", "°C": [200, 300, 400], "forward": {"rev-vdW-DF2_zero_point_change_to_the_top_eV": -0.01, "rev-vdW-DF2_prefactor_over_the_top_at_300_°C_per_s": "2.6e+12", "log10_rate_constant_per_s": {"rev-vdW-DF2": [4.7, 6.1, 7.0], "r²SCAN+rVV10": [3.7, 5.3, 6.3], "optB88-vdW": [5.4, 6.6, 7.5], "RPBE": [2.3, 4.1, 5.3], "range": [3.1, 2.5, 2.2], "range_without_RPBE": [1.7, 1.3, 1.2]}}, "from_the_gas": {"about": "Of an ideal gas that is trapped at every collision, and then either leaves or takes this step, on 15 sites a nm². It assumes a free way to where the path begins, which may be a ready hole in the layer, so the real chance may be orders of magnitude lower.", "collisions_per_site_and_s_at_10_Pa": [5200.0, 4700.0, 4400.0], "log10_chance_per_collision_if_the_way_in_is_free": {"rev-vdW-DF2": [0.0, 0.0, 0.0], "r²SCAN+rVV10": [0.0, 0.0, 0.0], "optB88-vdW": [0.0, 0.0, 0.0], "RPBE": [-8.5, -8.5, -8.4], "range": [8.5, 8.5, 8.4], "range_without_RPBE": [0.0, 0.0, 0.0]}}}, "in_rev-vdW-DF2": {"apart": {"Cu(P(CH3)3)(acac)*": "Cu to 3 Al; O to 1 Al; C to 1 Al; O to 2 Al"}, "along_the_path": {"before": {"eV_against_the_top_on_the_structures_mesh": -0.75, "parting_Cu1–P20_Å": 2.28, "bonded": "Cu to 3 Al; O to 1 Al; C to 1 Al; O to 2 Al"}, "top": {"eV_against_the_top_on_the_structures_mesh": 0.0, "parting_Cu1–P20_Å": 3.09, "bonded": "Cu to 3 Al; O to 1 Al; C to 1 Al; O to 2 Al"}, "after": {"eV_against_the_top_on_the_structures_mesh": -0.07, "parting_Cu1–P20_Å": 3.37, "bonded": "Cu to 3 Al; O to 1 Al; C to 1 Al; O to 2 Al; P to 1 Al"}}, "at_the_top": {"bonds_to_the_slab_Å": {"Cu1–Al(s)": [2.38, 2.39, 2.44], "O7–Al(s)": [1.87], "C10–Al(s)": [2.08], "O15–Al(s)": [1.87, 1.91]}, "own_bonds_Å": {"C2–C6": 1.49, "Cu1–O7": 2.04, "C6–O7": 1.38, "C6–C8": 1.35, "C8–C10": 1.48, "C10–C11": 1.52, "C10–O15": 1.52, "C16–P20": 1.84, "P20–C21": 1.84, "P20–C25": 1.85}, "bader_charge_e": -3.29, "bader_charges_e": {"Cu1": -0.86, "C2": 0.02, "C6": 0.47, "O7": -1.31, "C8": -0.06, "C10": -0.18, "C11": 0.01, "O15": -1.42, "C16": -0.53, "P20": 1.39, "C21": -0.51, "C25": -0.5}, "work_function_eV": {"the_layer_alone": 3.51, "with_it": 3.22}, "wavenumbers_cm-1": "34 62 65 72 81 100 117 122 134 143 148 171 180 183 201 216 220 238 244 252 254 260 266 288 304 349 420 470 516 528 584 638 672 697 702 707 770 776 815 822 879 927 929 931 935 989 1006 1016 1055 1150 1182 1258 1263 1284 1295 1339 1354 1389 1395 1401 1404 1407 1413 1414 1417 1417 1431 1652 2868 2888 2912 2925 2933 2949 2963 2983 2983 3011 3014 3024 3026 3030 3033 3058", "to_the_nearest_spectators_Å": ["H23–H(l) 2.23", "H17–H(l) 2.42", "P20–H(l) 2.84"], "structure_Å": "Cu1 0.00 0.00 0.74; C2 -2.00 -0.63 2.99; H3 -1.97 0.33 2.44; H4 -2.92 -0.64 3.60; H5 -1.13 -0.67 3.66; C6 -1.98 -1.77 2.02; O7 -0.88 -1.79 1.20; C8 -2.96 -2.69 1.93; H9 -3.80 -2.58 2.62; C10 -3.10 -3.84 1.01; C11 -3.53 -5.07 1.79; H12 -4.47 -4.87 2.32; H13 -3.70 -5.94 1.14; H14 -2.76 -5.34 2.55; O15 -1.80 -4.17 0.30; C16 3.68 0.70 2.36; H17 4.36 1.14 1.61; H18 4.15 0.77 3.36; H19 3.52 -0.36 2.10; P20 2.09 1.61 2.34; C21 2.65 3.25 2.95; H22 3.25 3.15 3.87; H23 3.26 3.72 2.17; H24 1.80 3.92 3.13; C25 1.32 0.90 3.86; H26 0.35 1.36 4.06; H27 1.17 -0.18 3.72; H28 1.98 1.05 4.73; Al(s) 0.80 2.04 -0.34; Al(s) -1.47 0.49 -1.09; Al(s) 1.78 -0.72 -0.68; Al(s) -1.00 -2.62 -0.47; Al(s) -4.27 -3.24 -0.61; Al(s) -2.01 -5.53 -0.97; H(l) 4.96 5.05 1.61; H(l) 6.56 0.54 2.40; H(l) -0.30 3.09 2.73"}}, "notes": ["On the clean face, the Cu–P distance is already 3.07 Å in the minimum before the saddle, which is past what counts as a bond."], "doubts": ["The barrier to getting through the layer from the gas has no estimate here, and may be what limits this step.", "Some of these results are doubtful; see the notes after them."], "notes_on_the_results": {"doubts": ["Cu(P(CH3)3)(acac)*, with the layer, moves an atom of the slab by about 0.89 Å, so it doesn't simply lie on the face as that was cut.", "In rev-vdW-DF2 1 of 5 starts of Cu(P(CH3)3)(acac)* didn't stay as they were. The lowest of those became Cu(P(CH3)3)* + acac*, 0.34 eV above the given state, which may be short-lived.", "On PET-MAD 16 of 112 starts of Cu(P(CH3)3)(acac)* broke up, so it may split where it reaches the slab, as most of those starts put it in a ready hole in the layer. Its state is only the lowest that stayed whole.", "On a rigid slab the saddle has no imaginary mode, so its lowest one is left out of the rates.", "The top, with the layer, moves an atom of the slab by about 0.93 Å, so it doesn't simply lie on the face as that was cut."]}, "run_times": ["a search for a fragment's layers with the learned potential PET-MAD (250 atoms): 6,349 s on 16 vCPUs (AMD EPYC).", "anneals by molecular dynamics, and relaxations with a learned potential, and not DFT (152 atoms): 134 s on one shared H100.", "relaxations with a learned potential, and not DFT (152 atoms): 2 s on one shared H100.", "rev-vdW-DF2 relaxation of a slab in our DFT code, 5 runs (152 atoms): 220 to 853 s each on 16 vCPUs (AMD EPYC, Intel Xeon).", "rev-vdW-DF2 single point on a slab in our DFT code, with a search for lower electronic states, 3 runs (152 to 180 atoms): 158 to 283 s each on 16 vCPUs (AMD EPYC).", "a search for a fragment's poses with the learned potential PET-MAD (138 atoms): 2,880 s on 16 vCPUs (AMD EPYC).", "a search for a step's saddles with the learned potential PET-MAD, 3 runs (138 to 180 atoms): 1,497 to 3,267 s each on 16 vCPUs (AMD EPYC, Intel Xeon).", "a search for a fragment's poses among spectators with the learned potential PET-MAD (180 atoms): 3,648 s on 16 vCPUs (AMD EPYC).", "rev-vdW-DF2 search for a saddle and its ends in our DFT code, with the learned potential PET-MAD choosing the steps, 2 runs (180 atoms): 893 to 2,084 s each on 16 vCPUs (AMD EPYC).", "r²SCAN+rVV10 single point on a slab in our DFT code, with a search for lower electronic states, 2 runs (152 to 180 atoms): 210 to 280 s each on 16 vCPUs (AMD EPYC).", "optB88-vdW single point on a slab in our DFT code, with a search for lower electronic states, 2 runs (152 to 180 atoms): 109 to 145 s each on 16 vCPUs (AMD EPYC, Intel Xeon).", "RPBE single point on a slab in our DFT code, with a search for lower electronic states, 2 runs (152 to 180 atoms): 72 to 256 s each on 16 vCPUs (AMD EPYC, Intel Xeon).", "rev-vdW-DF2 force constants of an adsorbate by finite differences in our DFT code, 5 runs (180 atoms): 986 to 3,115 s each on 16 vCPUs (AMD EPYC, Intel Xeon)."]}